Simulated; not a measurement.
{"formula": "LiAgMnI4", "space_group": "I-4", "property": "relaxed structure and formation energy", "method": {"name": "r²SCAN+U+rVV10 (U = 1.7 eV on Mn)", "program": "our DFT code", "known_error": "On oxides and halides with a U in our tests, it missed measured formation enthalpies by 0.03 eV per atom and volumes by 2% on average. Its competing phases and elements may have used any of our builds. Put on one zero, their energies agreed within 0.13 meV per atom in nine of ten, but about one magnetic run in fifty ended in another state."}, "notes": ["A learned potential took the relaxation's first steps, and DFT finished it. No distortion of lower symmetry was looked for, except any that an order of spins or orbitals brings, so the crystal may be unstable against one.", "The values with spin–orbit coupling rest on a further run, with no atom moved and the spins started along c. All the others leave it out. In our tests on six compounds, our DFT code and VASP differed by 0.01 eV per atom on average in the coupling's effect on the formation energy.", "The hull is built from a list of measured and predicted phases of these elements, in the same method. Most of those were relaxed by a learned potential and then loosely by DFT, which in a few left the potential's cell as it was.", "The energies of the metals with a U, and of O₂, F₂ and Cl₂, each have a shift that is fitted to measured formation enthalpies.", "The formation energy is relative to bcc Li, fcc Ag, Mn's fitted energy and solid I₂.", "Our list of phases has no other structure of this formula, so none was compared.", "In our tests on five chlorides and bromides, the gap in r²SCAN with a U was up to 1.5 eV too narrow.", "With spin–orbit coupling a gap in r²SCAN+U+rVV10 is usually too narrow, so it needn't be nearer the real one than the gap without.", "r²SCAN+U+rVV10 can choose the wrong magnetic order, or give one to a crystal that really has none."], "caution": "Some of these results are doubtful; see the notes after them.", "values": {"formation_energy_eV_per_atom": -0.797, "energy_above_hull_meV_per_atom": 33, "band_gap_eV": 3.15, "gap_is_direct": true, "least_direct_gap_eV": 3.15, "density_g_per_cm3": 4.52, "volume_Å3_per_atom": 35.53, "magnetic_order": "ferromagnetic", "kind_of_order_is_decided_in_this_method": false, "net_moment_μB_per_formula_unit": 5.0, "formation_energy_with_spin_orbit_eV_per_atom": -0.781, "band_gap_with_spin_orbit_eV": 2.88, "dimensions_of_bonding": 3, "is_polar": false, "nearest_neighbours_Å": {"Li–I": 2.73, "Mn–I": 2.73, "Ag–I": 2.83}, "neighbours": {"Li": "4 I at 2.73 Å [LiI₄ tetrahedron]", "Ag": "4 I at 2.83 Å [AgI₄ tetrahedron]", "Mn": "4 I at 2.73 Å [MnI₄ tetrahedron, angles 107 to 116°]", "I": "1 Mn at 2.73 Å, 1 Li at 2.73 Å and 1 Ag at 2.83 Å"}, "lowest_mixture_of_other_formulas": [{"formula": "MnI2", "space_group": "P-3m1", "share_of_atoms": 0.429, "formation_energy_eV_per_atom": -0.848, "structure_is_from": "the Materials Project"}, {"formula": "AgI", "space_group": "P6_3mc", "share_of_atoms": 0.286, "formation_energy_eV_per_atom": -0.269, "structure_is_from": "the Materials Project"}, {"formula": "LiI", "space_group": "Fm-3m", "share_of_atoms": 0.286, "formation_energy_eV_per_atom": -1.365, "structure_is_from": "the Materials Project"}], "energy_above_that_mixture_meV_per_atom": 33}, "structure": {"cell": {"a": 6.331, "c": 12.41}, "sites": [["Li", "2a", 0, 0, 0], ["Ag", "2b", 0, 0, 0.5], ["Mn", "2c", 0, 0.5, 0.25], ["I", "8g", 0.2513, 0.2359, 0.1329]], "relaxed_in": "r²SCAN+U+rVV10 (U = 1.7 eV on Mn)", "before_relaxation": {"source": "a calculated one from the Alexandria database", "space_group": "I-4", "cell": {"a": 6.541, "c": 12.49}, "sites": [["Li", "2a", 0, 0, 0], ["Ag", "2b", 0, 0, 0.5], ["Mn", "2c", 0, 0.5, 0.25], ["I", "8g", 0.2391, 0.2506, 0.1305]]}}, "notes_on_the_results": {"notes": ["Another state ties with parallel spins, which are shown by convention.", "The lowest orders that were compared lie within 1 meV per magnetic atom of each other, so in this method the crystal would order only below about 10 K, if at all, unless other pairs of spins couple more strongly.", "Through its 4 I, Li shares corners with 4 Ag and 4 Mn. Through its 4 I, Ag shares corners with 4 Li and 4 Mn. Through its 4 I, Mn shares corners with 4 Li and 4 Ag.", "The magnetic order is undecided, since the lowest states are too close to rank with confidence.", "The gap depends on the order: in r²SCAN+U+rVV10 and on the same k-points, another state, with opposed spins and no net moment, has a gap that is 0.27 eV wider.", "Occupations of the d shells' natural orbitals, out of 1 for each spin, with U = 1.7 eV on Mn: Mn, majority 1.00 × 5 and minority 0.08, 0.07 × 2, 0.03 × 2.", "The band gap is direct, at Γ. Both edges of the gap belong to the majority spin."]}, "run_times": {"relaxation_and_ground_state": ["The learned potential PET-OMat, first guess at the structure, which DFT may not use (7 atoms): 9 s on 4 vCPUs (AMD EPYC).", "Our DFT code, r²SCAN+U+rVV10 single point, 5 runs (spin-polarised): from 13 s to 30 s (both of those: 14 atoms, 16 k-points, light settings) on 4 vCPUs, summing to 93 s.", "Our DFT code, r²SCAN+U+rVV10 single point (14 atoms, 32 k-points, spin-polarised, light settings): 11 s on 16 vCPUs (AMD EPYC).", "Our DFT code, r²SCAN+U+rVV10 relaxation (7 atoms, 32 k-points, spin-polarised, 6 steps): 45 s on 4 vCPUs (Intel Xeon).", "Our DFT code, r²SCAN+U+rVV10 relaxation, 2 runs (spin-polarised, 2 steps): 7 s (7 atoms, 144 k-points) and 29 s (14 atoms, 72 k-points) on 16 vCPUs.", "Our DFT code, r²SCAN+U+rVV10 single point with band energies (7 atoms, 144 k-points, bands at 49 k-points, spin-polarised): 18 s on 16 vCPUs (Intel Xeon).", "Our DFT code, r²SCAN+U+rVV10 single point with band energies, 2 runs (7 atoms, spin-polarised): 28 s (32 k-points, bands at 11 k-points) and 46 s (144 k-points, bands at 3 k-points) on 4 vCPUs (Intel Xeon).", "Our DFT code, r²SCAN+U+rVV10+SOC single point with band energies, 2 runs (7 atoms, 32 k-points): 12 s (bands at 11 k-points) and 18 s (with a search for the band edges over many further k-points) on 16 vCPUs (Intel Xeon).", "Together these used 40 vCPU-minutes."]}}